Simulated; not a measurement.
{"series": "Competing phases: rutile TiO₂ with n times 1 Sr for Ti and 2 interstitial H, in the lowest arrangement found, stress-free", "what_changes": "the share", "about": "These values are gathered from the members' own records, and the series may have further members that aren't given here. A pair of members is compared in the methods that have both. The methods disagree on it if two put it in opposite orders, each by more than any stated margin, and it's otherwise too close to tell if one is within that margin. Signs are counted likewise. A percentage is null where the mean size is within the margin. Agreement between methods doesn't show that they're right.", "quantities": [{"quantity": "the anatase phase's energy over the rutile one's, in meV per formula unit", "methods_and_checks": [{"for": ["n = 0"], "about": "DFT in VASP at 0 K, in small ordered cells, from structures that the learned potential PET-MAD proposed. Each functional has its own relaxations, but for HSE06, which is on the r²SCAN+rVV10 structures. Of the checks against measurements that bear on such cells, r²SCAN+rVV10 passed none and missed 1, as the members' records say. Every method here puts undoped anatase, brookite and α-PbO₂-type TiO₂ below rutile, though all three are measured to lie above it."}, {"for": ["n = 1 in 16 formula units, Ti₁₅SrH₂O₃₂", "n = 1 in 8 formula units, Ti₇SrH₂O₁₆"], "about": "DFT in VASP at 0 K, in small ordered cells, from structures that the learned potential PET-MAD proposed. Each functional has its own relaxations, but for HSE06, which is on the r²SCAN+rVV10 structures. Of the checks against measurements that bear on such cells, r²SCAN+rVV10 passed none and missed 1, as the members' records say. A doped cell is one arrangement in one shape of cell, either of which can decide the sign of a change. Every method here puts undoped anatase, brookite and α-PbO₂-type TiO₂ below rutile, though all three are measured to lie above it."}], "members": [{"member": "n = 0", "r²SCAN+rVV10": -4.3, "PBEsol": -62.8, "LDA": -34.6, "HSE06": -91.3}, {"member": "n = 1 in 16 formula units, Ti₁₅SrH₂O₃₂", "r²SCAN+rVV10": -19.5, "PBEsol": -70.9, "LDA": -40.6, "HSE06": -110.8}, {"member": "n = 1 in 8 formula units, Ti₇SrH₂O₁₆", "note": "The rutile cell ends in another form in PBEsol than in the LDA, so their values are for different structures, in which some distances differ by about 0.6 Å or more, even at one volume. The rutile cell is partly rebuilt, since in r²SCAN+rVV10 and PBEsol its framework has 1 bond that the ideal phase lacks.", "r²SCAN+rVV10": -64.0, "PBEsol": -86.4, "LDA": -85.8, "HSE06": -106.6}], "agreement": {"margin": 1.5, "all methods": {"on_each_member's_sign": {"agree": 3, "disagree": 0}, "on_each_pair's_order": {"agree": 2, "disagree": 1}}, "PBEsol against r²SCAN+rVV10": {"on_each_member's_sign": {"agree": 3, "disagree": 0}, "on_each_pair's_order": {"agree": 3, "disagree": 0}, "mean_difference": -44.1, "mean_absolute_difference_as_percent_of_the_mean_size": 150.7, "mean_absolute_difference_in_changes_between_members_as_percent_of_their_mean_size": 60.5}, "LDA against r²SCAN+rVV10": {"on_each_member's_sign": {"agree": 3, "disagree": 0}, "on_each_pair's_order": {"agree": 3, "disagree": 0}, "mean_difference": -24.4, "mean_absolute_difference_as_percent_of_the_mean_size": 83.4, "mean_absolute_difference_in_changes_between_members_as_percent_of_their_mean_size": 15.4}, "HSE06 against r²SCAN+rVV10": {"on_each_member's_sign": {"agree": 3, "disagree": 0}, "on_each_pair's_order": {"agree": 2, "disagree": 1}, "mean_difference": -73.6, "mean_absolute_difference_as_percent_of_the_mean_size": 251.6, "mean_absolute_difference_in_changes_between_members_as_percent_of_their_mean_size": 81.6}}}]}